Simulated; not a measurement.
{"film": "amorphous InGaZnO₄ of low density (4.75 g/cm³)", "defect": "two H in an oxygen vacancy", "method": "Plane-wave PAW DFT in VASP 6.6.1, with the potentials In_d, Ga_d_GW, Zn, O and H, at 450 eV, in a periodic amorphous cell of about 72 metal atoms, made self-consistent at the one k-point (¼, ¼, ¼). Each run begins with a rough one in PBEsol, which in a charged cell gives a BRMIX warning, as it starts from neutral atoms. Every run is a single point at a structure that r²SCAN relaxed in our DFT code, in a cell that a learned potential had quenched. A defect's structure is a minimum from a search about one site. It needn't be the lowest there, nor its charge the stable one. The cell has one defect for about 100 O, and a uniform background cancels any charge. Its O are matched to the perfect film's by the least movement, which also names any vacant site, and a distance from the defect is from the nearest of that site and its H. r²SCAN and LAK are meta-GGAs, and HSE06 is a screened hybrid. A quadrupole coupling, as NMR sees it, is C_Q = eQV_zz/h, where V_zz is the largest principal value in size of the electric field gradient at the nucleus, with the atoms at rest and no spin. η is that tensor's asymmetry, from 0 to 1, and near 1 the sign of C_Q means little. Q is 2.85783 for ²H, −25.58 for ¹⁷O, 772 for ¹¹⁵In, 107 for ⁷¹Ga and 122 for ⁶⁷Zn, in mb (Pyykkö, Mol. Phys. 116, 1328, 2018), the last good to 8%. The cores are frozen, so their polarisation is left out. The atoms described are any H, any hydroxyl's O, the nearest metal to any H on metal and, where electrons are trapped, the nearby metal or pair of metals whose spheres gain most s electrons in r²SCAN. Beside an H, those must also match the metals that hold the electrons in our DFT code. If that leaves no O or no metal, the most changed one is added, which is that within 4 Å whose 1s level the defect moves most, up or down. In, Ga and Zn count as bonded to O within 2.65, 2.35 and 2.5 Å, and to H within 2.45, 2.2 and 2.25, and H to O within 1.3.", "film's_making": "The film is modelled by 8 cubic, periodic and stoichiometric cells of 168 atoms, with no surface and no hydrogen of their own. A learned potential cooled each from a melt, at 10 K/ps from 1,900 to 700 K, in a swollen box that it then released, which left it less dense, with wider voids. r²SCAN relaxed the cells to zero pressure, though a cube keeps a shear stress of about 1 GPa, and aged them: it put a vacancy (neutral, and +2) or a proton at each O, or a hydride beside each metal atom, relaxed, undid that and relaxed again, and kept any form that was over 0.04 eV lower with no O–O or metal–metal bond. A wider search can still find lower ones. A sputtered or ALD film isn't made so, and its structure may differ.", "known_errors": "Against PySCF's r²SCAN with all electrons in 11 small molecules, the gradients at In, Ga and Zn were on average 10 to 12% too small with the usual potentials, and 2 to 4% with semicore ones, which free the next s and p shells. With either they were about 4% too small at O, and 3% too large at H. In four cells of amorphous InGaZnO₄, semicore potentials raised In's by 10%, Ga's by 9% and Zn's by 4%. No value here is corrected for that. In five defects' cells with the usual potentials, a cutoff of 600 eV or four k-points moved an element's in r²SCAN by under 1% on average. No larger cell was tried, and no second code has repeated a film.", "lab_check": "Against seven measured couplings of Zn, Ga and O in crystalline oxides and hydroxides, r²SCAN's median miss was 20%, which misses our bar of 15%, LAK's 20% and HSE06's 18%. r²SCAN's were 20 to 26% too small at three Ga, 43% at the one Zn, and up to 17% too large at three O. With semicore potentials, which we tried afterwards, its median miss was 18%. We found none at In or H, or in a film.", "series": "Quadrupole couplings: pairs of H in oxygen vacancies in amorphous InGaZnO₄ of low density (4.75 g/cm³)", "cell": {"name": "cell 5, site 150", "atoms_with_no_defect": "In24 Ga24 Zn24 O96", "side_Å": 13.77, "film's_density_g/cm³": 4.75}, "charge": "0", "hydrogen_is": "two H on metals", "metals_about_the_vacant_site_in_the_perfect_film": "In2Ga", "atoms_within_4_Å_of_the_defect_or_described_below,_by_their_numbers_in_this_cell,_xyz_in_Å": "the vacant site: -0.25 2.09 1.78; H 167: 0.00 0.00 0.00; H 168: -0.56 2.11 1.75; Ga 28: -0.65 3.09 0.43; In 6: 1.24 0.15 -1.44; In 23: -0.72 0.35 2.66; In 14: -0.88 -1.83 -0.05; In 17: 2.06 1.65 1.16; O 108: -0.43 -1.18 -2.15; O 132: -1.92 -0.79 1.43; O 133: 0.82 2.34 -0.49; O 146: 1.41 0.37 2.70; O 118: 0.90 -2.27 0.91; O 86: -1.33 1.52 4.30; O 78: -2.39 3.05 -0.10; O 95: 2.77 0.08 0.10; O 164: -1.39 4.44 3.04; O 135: 0.00 4.79 0.65; Zn 51: 2.33 -1.21 1.50; Ga 34: -1.76 3.28 4.47; O 157: 2.65 3.47 1.68; O 125: 2.21 -1.50 -2.41; O 79: 1.00 1.26 -3.23; Zn 62: 1.91 4.97 0.56; O 144: -2.40 -2.69 -1.35; In 20: -2.47 -1.19 -2.77; Ga 27: 2.56 4.39 3.23; Ga 44: -0.29 5.92 2.63; Zn 50: 1.00 2.99 -2.39; Ga 36: 0.69 -2.23 -3.21; O 80: -0.46 -1.04 4.23", "nuclei": [{"nucleus": "²H of atom 167", "is": "an H on metal", "neighbours_(and_how_many_O_each_metal_has)": "In at 1.91 Å (5 O), In at 2.04 Å (5 O); nearest O at 2.49 and 2.52 Å", "C_Q_MHz": {"r²SCAN": 0.032, "LAK": 0.033, "HSE06": 0.032}, "η": {"r²SCAN": 0.98, "LAK": 0.98, "HSE06": 0.97}}, {"nucleus": "²H of atom 168", "is": "an H on metal", "neighbours_(and_how_many_O_each_metal_has)": "Ga at 1.64 Å (3 O), In at 1.98 Å (4 O); nearest O at 2.64 and 2.73 Å", "C_Q_MHz": {"r²SCAN": 0.082, "LAK": 0.086, "HSE06": 0.085}, "η": {"r²SCAN": 0.03, "LAK": 0.03, "HSE06": 0.03}}, {"nucleus": "¹⁷O of atom 108", "is": "the most changed O within 4 Å", "neighbours_(and_how_many_O_each_metal_has)": "Ga at 1.86 Å (4 O), In at 2.13 Å (5 O), In at 2.24 Å (5 O), In at 2.25 Å (5 O)", "from_the_defect_Å": 2.49, "in_the_perfect_film": "Ga at 1.94 Å (4 O), In at 2.20 Å (5 O), In at 2.23 Å (5 O), In at 2.24 Å (5 O)", "moved_from_there_Å": 0.31, "in_the_perfect_film_in_r²SCAN": {"C_Q_MHz": 2.33, "η": 0.9}, "C_Q_MHz": {"r²SCAN": 2.28, "LAK": 2.18, "HSE06": 2.41}, "η": {"r²SCAN": 0.58, "LAK": 0.59, "HSE06": 0.55}}, {"nucleus": "¹¹⁵In of atom 6", "is": "the nearest metal to an H on metal", "neighbours": "O at 2.12, 2.15, 2.17, 2.25 and 2.43 Å; H at 1.91 Å; nearest metal Zn at 3.01 Å", "from_the_defect_Å": 1.91, "in_the_perfect_film": "O at 2.08, 2.12, 2.14, 2.16 and 2.23 Å; nearest metal Zn at 2.92 Å", "moved_from_there_Å": 0.29, "in_the_perfect_film_in_r²SCAN": {"C_Q_MHz": 328, "η": 0.24}, "C_Q_MHz": {"r²SCAN": -198, "LAK": -194, "HSE06": -207}, "η": {"r²SCAN": 0.58, "LAK": 0.59, "HSE06": 0.59}}, {"nucleus": "⁷¹Ga of atom 28", "is": "the nearest metal to an H on metal", "neighbours": "O at 1.82, 1.84 and 1.89 Å; H at 1.64 Å; nearest metal In at 3.16 Å", "from_the_defect_Å": 1.64, "in_the_perfect_film": "O at 1.81, 1.82, 1.83 and 1.90 Å; nearest metal In at 3.00 Å", "moved_from_there_Å": 0.16, "in_the_perfect_film_in_r²SCAN": {"C_Q_MHz": 18.8, "η": 0.33}, "C_Q_MHz": {"r²SCAN": 18.3, "LAK": 18.4, "HSE06": 19.0}, "η": {"r²SCAN": 0.53, "LAK": 0.53, "HSE06": 0.56}}], "other_atoms_within_4_Å": {"columns": "the atom (and its neighbours), its distance from the defect in Å, C_Q in MHz in the perfect film in r²SCAN, the same here in r²SCAN, LAK and HSE06, and η here in r²SCAN", "rows": ["In 23 (4 O and 1 H, was 5 O) 1.98 180 -131 -129 -143 0.50", "In 14 (5 O and 1 H, was 5 O) 2.04 225 142 141 150 0.95", "In 17 (4 O, was 5 O) 2.44 287 -408 -401 -430 0.80", "O 132 (In2Zn) 2.52 5.34 5.30 4.81 5.56 0.64", "O 133 (In2GaZn) 2.52 -3.11 4.23 4.03 4.38 0.17", "O 146 (In2Zn2) 2.56 -2.57 3.79 3.42 4.00 0.46", "O 118 (InGaZn) 2.60 4.47 3.83 3.38 4.10 0.22", "O 86 (In2Ga) 2.73 5.26 5.49 4.92 5.79 0.28", "O 78 (Ga2Zn) 2.77 5.29 5.58 5.21 5.72 0.54", "O 95 (In2Zn) 2.77 4.31 4.56 4.36 4.60 0.17", "O 164 (Ga2Zn) 2.79 5.13 4.66 4.47 4.73 0.94", "O 135 (Ga2Zn2, was GaZn2) 2.94 4.63 2.93 -2.83 -3.02 0.99", "Zn 51 (4 O) 3.02 25.6 30.9 31.4 31.6 0.30", "Ga 34 (4 O) 3.19 15.0 11.6 11.5 11.8 0.75", "O 157 (InGaZn) 3.22 4.60 4.68 4.35 4.83 0.82", "O 125 (InGaZn) 3.60 3.56 3.83 3.66 3.88 0.17", "O 79 (InZn2, was In2Zn2) 3.61 2.85 4.60 4.20 4.83 0.47", "Zn 62 (4 O) 3.80 -26.1 -26.8 -27.0 -28.3 0.78", "O 144 (In3Zn) 3.85 1.27 1.43 1.41 1.52 0.22", "In 20 (5 O) 3.89 231 227 224 237 0.54", "Ga 27 (4 O) 3.91 -22.9 21.6 21.6 22.5 0.87", "Ga 44 (5 O, was 4 O) 3.92 12.5 10.0 10.2 10.3 0.80", "Zn 50 (4 O) 3.96 18.2 -18.0 -18.2 -19.1 0.34", "Ga 36 (4 O) 3.97 22.6 18.3 18.3 18.9 0.88", "O 80 (In3Zn) 3.98 -1.05 0.81 0.81 0.83 0.67"]}, "run_times": ["r²SCAN ground state, with core levels and field gradients, in VASP, 2 runs (168 to 169 atoms): 758 to 790 s each on 16 vCPUs (Intel Xeon).", "LAK ground state, with core levels and field gradients, in VASP (169 atoms): 952 s on 16 vCPUs (AMD EPYC).", "HSE06 ground state, with core levels and field gradients, in VASP (169 atoms): 4,107 s on 16 vCPUs (AMD EPYC)."]}